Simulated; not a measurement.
{"formula": "IrSi3P3", "space_group": "P2_1", "property": "electric field gradients and quadrupole couplings", "method": {"name": "r²SCAN", "program": "dft", "known_error": "These runs use's own PAW data, which differ from the ground state's."}, "notes": ["The gradients are for atoms at rest. Vzz is the tensor's principal value of largest size. A coupling is the size of eQVzz/h, for the isotope's tabulated quadrupole moment Q (Stone, IAEA, INDC(NDS)-0833, 2021). A site's number counts its element's sites in the structure's order.", "Spin–orbit coupling is left out, which can move the gradients at and beside Ir. In our tests it moved some heavy elements' by next to nothing, and Bi's in Bi₂Se₃ by over half.", "The remaining notes are on the crystal's structure and ground state.", "The gap in r²SCAN is typically 20 to 30% too narrow, by our tests."], "caution": "Some of these results are doubtful; see the notes after them.", "structure": {"cell": {"a": 6.078, "b": 5.884, "c": 13.041, "beta": 90.04}, "sites": [["Ir", "2a", 0.0154, 0, 0.12], ["Ir", "2a", 0.4861, 0.9276, 0.6205], ["Si", "2a", 0.0295, 0.8787, 0.8272], ["Si", "2a", 0.1245, 0.8687, 0.5724], ["Si", "2a", 0.13, 0.8931, 0.2852], ["Si", "2a", 0.34, 0.4292, 0.8185], ["Si", "2a", 0.4161, 0.3021, 0.5489], ["Si", "2a", 0.438, 0.4614, 0.0707], ["P", "2a", 0.0596, 0.4788, 0.5705], ["P", "2a", 0.0955, 0.6177, 0.0523], ["P", "2a", 0.1445, 0.5071, 0.3191], ["P", "2a", 0.3681, 0.0424, 0.7883], ["P", "2a", 0.3866, 0.0744, 0.0729], ["P", "2a", 0.4718, 0.0408, 0.3254]], "relaxed_in": "r²SCAN", "starting_structure": "a guess, made by putting other elements into another crystal's structure, and relaxing or resizing it with learned potentials"}, "values": {"sites": {"Ir1": {"Vzz_1e21_V_per_m2": 8.82, "asymmetry": 0.33, "Vzz_axis": "at 48° to its shortest bond (to Si)", "isotope": "191Ir", "quadrupole_coupling_size_MHz": 174, "highest_NQR_line_MHz": 88.6}, "Ir2": {"Vzz_1e21_V_per_m2": -7.74, "asymmetry": 0.91, "Vzz_axis": "at 58° to its shortest bond (to Si)", "isotope": "191Ir", "quadrupole_coupling_size_MHz": 153, "highest_NQR_line_MHz": 86.3}, "Si1": {"Vzz_1e21_V_per_m2": -4.57, "asymmetry": 0.6}, "Si2": {"Vzz_1e21_V_per_m2": -5.61, "asymmetry": 0.18}, "Si3": {"Vzz_1e21_V_per_m2": -4.78, "asymmetry": 0.25}, "Si4": {"Vzz_1e21_V_per_m2": -5.63, "asymmetry": 0.22}, "Si5": {"Vzz_1e21_V_per_m2": 6.57, "asymmetry": 0.9}, "Si6": {"Vzz_1e21_V_per_m2": -1.33, "asymmetry": 0.75}, "P1": {"Vzz_1e21_V_per_m2": 1.11, "asymmetry": 0.51}, "P2": {"Vzz_1e21_V_per_m2": 3.9, "asymmetry": 0.45}, "P3": {"Vzz_1e21_V_per_m2": -2.74, "asymmetry": 0.56}, "P4": {"Vzz_1e21_V_per_m2": -2.82, "asymmetry": 0.65}, "P5": {"Vzz_1e21_V_per_m2": -3.29, "asymmetry": 0.7}, "P6": {"Vzz_1e21_V_per_m2": 2.81, "asymmetry": 0.96}}}, "ground_state": {"method": "r²SCAN", "program": "dft", "energy_above_hull_meV_per_atom": 31, "magnetic_order": "none"}, "notes_on_the_results": {"notes": ["By Löwdin's projections in the DFT code, Ir1's d orbitals hold 8.07 electrons, and dxy + dx²−y² − (dxz + dyz)/2 − dz² is +0.10, with z along the axis of Vzz; Ir2's d orbitals hold 8.08 electrons, and dxy + dx²−y² − (dxz + dyz)/2 − dz² is −0.10, with z along the axis of Vzz. These counts move charge from anions to cations, so they compare only between sites with like neighbours, and to about 0.03 electron. A positive imbalance makes Vzz more positive, but uneven p orbitals, which aren't counted, often outweigh it.", "The gradient at Ir1 and Ir2 is less sure than the known error says.", "Where the asymmetry is near 1, Vzz's sign and axis say little.", "The remaining notes are on the crystal's structure and ground state.", "The crystal lies 31 meV per atom above another structure of this formula, one from our own calculations in space group Cm."]}, "run_times": {"this_property": ["r²SCAN single point with electric field gradients (28 atoms, 100 k-points): 79 s on 4 vCPUs (Intel Xeon).", "r²SCAN single point (28 atoms, 100 k-points): 26 s on 16 vCPUs (AMD EPYC).", "Together these used 12 vCPU-minutes."]}}